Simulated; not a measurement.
{"formula": "CaCu3Mn4O12", "space_group": "Im-3", "property": "effective masses", "method": {"name": "HSE06 without spin–orbit coupling or phonons, as the bare bands' conductivity masses, averaged over each edge's carriers at 300 K", "program": "dft", "known_error": "We have no test on magnets, and in our tests on 15 crystals without moments and with gaps over 1 eV, HSE06's electron masses were typically 10% from the measured ones, while holes' are less sure."}, "notes": ["HSE06 can hold up moments and open a false gap in a compound that is really a metal, as many with one d electron or a mixed valence are.", "Coordinates of k are in the reciprocal axes of the conventional cell.", "The remaining notes are on the crystal's structure and ground state.", "r²SCAN binds monovalent Cu in oxides too weakly against divalent Cu and the metal, by about 0.1 eV for each Cu atom in our test against measurement. So it makes Cu₂O unstable against CuO and Cu, though the real one is stable.", "r²SCAN+U can choose the wrong magnetic order, or give one to a crystal that really has none."], "caution": "The crystal's structure or ground state is in some doubt; see the notes after the results.", "values": {"electron_mass_mₑ": 0.77, "electron_density_of_states_mass_mₑ": 1.0, "effective_density_of_conduction_states_at_300_K_per_cm3": 2.6e+19, "hole_mass_mₑ": 1.2, "hole_density_of_states_mass_mₑ": 1.4, "effective_density_of_valence_states_at_300_K_per_cm3": 4.2e+19}, "structure": {"cell": {"a": 7.2}, "sites": [["Ca", "2a", 0, 0, 0], ["Cu", "6b", 0, 0.5, 0.5], ["Mn", "8c", 0.25, 0.25, 0.25], ["O", "24g", 0, 0.1813, 0.302]], "relaxed_in": "r²SCAN+U (U = 1.7 eV on Mn)", "starting_structure": "a measured one from the Crystallography Open Database"}, "ground_state": {"method": "r²SCAN+U", "program": "dft", "energy_above_hull_meV_per_atom": 1, "magnetic_order": "ferrimagnetic"}, "notes_on_the_results": {"notes": ["Electrons at 300 K, from the DFT code's levels in HSE06, without spin–orbit coupling, which isn't set up here for magnets. The sums are on a k-mesh of 16,000 points, which is filled where there are carriers. HSE06's levels were found at 122 distinct points, and give a gap of 1.29 eV. The electrons lie in one valley at Γ.", "Over all their valleys, the conductivity mass is 0.77 mₑ in all directions. The density-of-states mass is 1.02 mₑ, and so the complexity factor is 1.5, which is that mass over the conductivity mass's harmonic mean in all three directions, both unrounded, to the power 3/2. Somewhere among the calculated states within 0.1 eV of the edge, the band meets the next of its spin.", "The electrons' edge is of the majority spin. The density-of-states mass is that of one band with both spins which would hold as many carriers. The masses are averaged over any magnetic domains, with the moments held in their order, which a real crystal may have lost at 300 K.", "Holes at 300 K, from the DFT code's levels in HSE06, without spin–orbit coupling, which isn't set up here for magnets. The sums are on a k-mesh of 8,192 points, which is filled where there are carriers. HSE06's levels were found at 229 distinct points, and give a gap of 1.29 eV. The holes lie in one valley at H. Another maximum is 0.18 eV further from the gap, in two valleys that take in k = (0.54, 0.46, 0.46) and the points equivalent to it.", "Over all their valleys, the conductivity mass is 1.18 mₑ in all directions. The density-of-states mass is 1.40 mₑ, and so the complexity factor is 1.3, which is that mass over the conductivity mass's harmonic mean in all three directions, both unrounded, to the power 3/2. Somewhere among the calculated states within 0.1 eV of the edge and the valleys within 0.2 eV, the band meets the next of its spin.", "HSE06 can misplace one valley against another by 0.1 eV. The assured values, the least that are left with any one moved that far, though none beyond 0.2 eV is moved towards the edge, are 1.39 mₑ for the density-of-states mass and 1.3 for the complexity factor. With such a move either way, of the farther valleys too, or with none, the conductivity mass is estimated at 1.17 to 1.34 mₑ.", "The holes' edge is of the minority spin. The density-of-states mass is that of one band with both spins which would hold as many carriers. The masses are averaged over any magnetic domains, with the moments held in their order, which a real crystal may have lost at 300 K.", "The remaining notes are on the crystal's structure and ground state.", "The crystal has moments on Cu, which has no U, and in our tests on such compounds so narrow a gap in r²SCAN+U was typically a seventh of HSE06's."]}, "run_times": {"this_property": ["HSE06 single point with band energies, 51 runs (20 atoms, 32 k-points, spin-polarised): from 45 s (bands at 1 k-point) to 3.7 min (bands at 9 k-points) on 16 vCPUs (AMD EPYC), summing to 2.2 h."]}}